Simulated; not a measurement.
{"formula": "Sr2RhPd3Bi4", "space_group": "P-4m2", "property": "relaxed structure and formation energy", "method": {"name": "r²SCAN+rVV10", "program": "dft"}, "notes": ["A learned potential took the relaxation's first steps, and DFT finished it. No distortion of lower symmetry was looked for, except any that an order of spins or orbitals brings, so the crystal may be unstable against one.", "The values with spin–orbit coupling rest on a further run, with no atom moved. All the others leave it out. In our tests on four compounds of Pb, formation energies lay 0.12 eV per atom below measured enthalpies on average without the coupling, and 0.03 below with it.", "The hull is built from a list of measured and predicted phases of these elements, in the same method. Most of those were relaxed by a learned potential and then loosely by DFT, which in a few left the potential's cell as it was.", "In our tests the cohesive energies of 22 transition metals missed by 0.4 eV per atom on average, and a compound carries its elements' errors in proportion.", "Without spin–orbit coupling, which lowers free atoms of Tl, Pb, Bi and Po, the cohesive energy is too high.", "The states at the Fermi level are averaged over about 0.1 eV.", "A label such as Pd1 counts that element's sites, in the structure's order.", "Our list of phases has no other structure of this formula, so none was compared."], "structure": {"cell": {"a": 4.782, "c": 10.872}, "sites": [["Sr", "2g", 0, 0.5, 0.2387], ["Rh", "1a", 0, 0, 0], ["Pd", "1b", 0.5, 0.5, 0], ["Pd", "2g", 0, 0.5, 0.6328], ["Bi", "1c", 0.5, 0.5, 0.5], ["Bi", "1d", 0, 0, 0.5], ["Bi", "2g", 0, 0.5, 0.8795]], "relaxed_in": "r²SCAN+rVV10", "before_relaxation": {"source": "a calculated one from the Alexandria database", "space_group": "P-4m2", "cell": {"a": 4.83, "c": 11.079}, "sites": [["Sr", "2g", 0, 0.5, 0.2352], ["Rh", "1a", 0, 0, 0], ["Pd", "1b", 0.5, 0.5, 0], ["Pd", "2g", 0, 0.5, 0.6348], ["Bi", "1c", 0.5, 0.5, 0.5], ["Bi", "1d", 0, 0, 0.5], ["Bi", "2g", 0, 0.5, 0.8799]]}}, "values": {"formation_energy_eV_per_atom": -0.58, "energy_above_hull_meV_per_atom": 28, "cohesive_energy_eV_per_atom": 3.9, "band_gap_eV": 0.0, "states_at_fermi_level_per_eV_per_atom": 0.57, "unenhanced_sommerfeld_coefficient_mJ_per_K2_per_mol_of_atoms": 1.34, "density_g_per_cm3": 9.58, "volume_Å3_per_atom": 24.86, "magnetic_order": "none", "formation_energy_with_spin_orbit_eV_per_atom": -0.535, "band_gap_with_spin_orbit_eV": 0.0, "states_at_fermi_level_with_spin_orbit_per_eV_per_atom": 0.54, "dimensions_of_bonding": 3, "is_polar": false, "nearest_neighbours_Å": {"Pd–Bi": 2.68, "Rh–Bi": 2.73, "Sr–Rh": 3.53}, "neighbours": {"Sr": "2 Rh at 3.53 Å, 6 Pd (2 at 3.53 and 4 at 3.66 Å) and 8 Bi (4 at 3.62 and 4 at 3.71 Å) [1 more Bi at 3.91 Å]", "Rh": "4 Bi at 2.73 Å, 4 Pd at 3.38 Å and 4 Sr at 3.53 Å", "Pd1": "4 Bi at 2.73 Å, 4 Rh at 3.38 Å and 4 Sr at 3.53 Å", "Pd2": "5 Bi (1 at 2.68 and 4 at 2.79 Å) and 4 Sr at 3.66 Å", "Bi1 and Bi2": "4 Pd at 2.79 Å, 4 Bi at 3.38 Å and 4 Sr at 3.71 Å [distorted cuboctahedron]", "Bi3": "3 Pd (1 at 2.68 and 2 at 2.73 Å), 2 Rh at 2.73 Å and 4 Sr at 3.62 Å [1 more Sr at 3.91 Å]"}, "lowest_mixture_of_other_formulas": [{"formula": "SrPd2Bi2", "space_group": "P2_1/m", "share_of_atoms": 0.5, "formation_energy_eV_per_atom": -0.637, "structure_is_from": "the Materials Project"}, {"formula": "SrPdBi", "space_group": "Pnma", "share_of_atoms": 0.3, "formation_energy_eV_per_atom": -0.833, "structure_is_by_analogy": true}, {"formula": "RhBi", "space_group": "P6_3/mmc", "share_of_atoms": 0.2, "formation_energy_eV_per_atom": -0.202, "structure_is_from": "the Materials Project"}], "energy_above_that_mixture_meV_per_atom": 28}, "notes_on_the_results": {"notes": ["The formation energy is relative to fcc Sr (ferromagnetic in r²SCAN+rVV10, unlike the real metal; the moments lower that metal by about 8 meV per Sr atom), fcc Rh, fcc Pd (ferromagnetic in r²SCAN+rVV10, unlike the real metal; the moments lower that metal by about 10 meV per Pd atom) and rhombohedral Bi.", "No lower state came from starting with parallel or opposed spins."], "on_the_method": {"known_error": "On compounds with a large volume per atom in our tests, it missed measured formation enthalpies by 0.06 eV per atom and volumes by 1.7% on average. Its competing phases and elements may have used any of our builds. Put on one zero, their energies agreed within 0.13 meV per atom in nine of ten, but about one magnetic run in fifty ended in another state."}}, "run_times": {"relaxation_and_ground_state": ["The learned potential PET-MAD, first guess at the structure, which DFT may not use (10 atoms): 17 s on 4 vCPUs (AMD EPYC).", "r²SCAN+rVV10 single point, 6 runs (10 atoms): from 12 s (128 k-points, light settings) to 28 s (384 k-points) on 4 vCPUs (AMD EPYC), summing to 2.0 min.", "r²SCAN+rVV10 single point, 3 runs (20 atoms, 64 k-points, spin-polarised, light settings): 17 to 31 s each on 16 vCPUs (AMD EPYC), summing to 67 s.", "r²SCAN+rVV10 relaxation (10 atoms, 144 k-points, 6 steps): 12 s on 16 vCPUs (AMD EPYC).", "r²SCAN+rVV10 single point with band energies (10 atoms, 192 k-points, bands at 101 k-points): 20 s on 16 vCPUs (AMD EPYC).", "r²SCAN+rVV10 single point with density of states (10 atoms, 72 k-points, 576-point k-mesh for the density of states): 12 s on 16 vCPUs (AMD EPYC).", "r²SCAN+rVV10+SOC single point with density of states (10 atoms, 72 k-points, 576-point k-mesh for the density of states): 34 s on 16 vCPUs (AMD EPYC).", "Together these used 48 vCPU-minutes."]}}